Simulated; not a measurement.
{"formula": "BaAu11Sn", "space_group": "C2/m", "property": "plasma frequency and Fermi velocity", "method": {"name": "r²SCAN", "program": "The DFT code and BoltzTraP2 26.3.1", "known_error": "In our tests on 28 metals, its plasma frequencies missed the measured ones by 13% in the median and were mostly too high, most of all in the magnets Fe and FeSn, at 1.7 and 2.6 times the measured."}, "notes": ["BoltzTraP2 interpolated the bands from 4736 irreducible k-points. The sums over the Fermi surface are at 300 K, without spin–orbit coupling. The plasma frequency is Drude's, unscreened. All electrons are taken to have one mean free path λ, which isn't calculated. Correlations that make electrons heavier are left out."], "structure": {"cell": {"a": 5.596, "b": 12.971, "c": 7.564, "beta": 106.28}, "sites": [["Ba", "2a", 0, 0, 0], ["Au", "2c", 0, 0, 0.5], ["Au", "4e", 0.25, 0.25, 0], ["Au", "8j", 0.0783, 0.391, 0.2147], ["Au", "8j", 0.1214, 0.1851, 0.3485], ["Sn", "2d", 0, 0.5, 0.5]], "relaxed_in": "r²SCAN", "starting_structure": "a calculated one from the Alexandria database"}, "values": {"plasma_frequency_eV": 4.32, "rms_fermi_velocity_1e5_m_per_s": 7.67, "resistivity_times_mean_free_path_1e-16_ohm_m2": 21.2, "lowest_plasma_frequency_eV": 3.83, "highest_plasma_frequency_eV": 4.74, "resistivity_times_mean_free_path_along_best_axis_1e-16_ohm_m2": 17.9, "resistivity_times_mean_free_path_along_worst_axis_1e-16_ohm_m2": 26.0}, "ground_state": {"method": "r²SCAN", "program": "dft", "energy_above_hull_meV_per_atom": 33, "magnetic_order": "none"}, "notes_on_the_results": {"notes": ["The plasma frequency is 4.74 eV at 3° from [10−1], 4.34 along b and 3.83 at 20° from [101], with a root mean square of 4.32. On their own k-mesh, these sums have 0.25 states per eV and atom at the Fermi level.", "The resistivity times λ is 17.9 × 10⁻¹⁶ Ω m² along [10−1], 21.3 along b and 26.0 at 16° from [101], with a harmonic mean of 21.2."]}, "run_times": {"this_property": ["r²SCAN single point with band energies, 16 runs (13 atoms, 160 k-points): from 12 s (bands at 97 k-points) to 51 s (bands at 789 k-points) on 16 vCPUs, summing to 7.4 min.", "BoltzTraP2, band interpolation and Boltzmann transport, 4 runs (13 atoms, 5 bands): from 7 s (97 irreducible k-points) to 32 s (1,821 irreducible k-points) on 4 vCPUs (AMD EPYC), summing to 62 s.", "BoltzTraP2, band interpolation and Boltzmann transport (13 atoms, 5 bands, 4,736 irreducible k-points): 81 s on 32 vCPUs (AMD EPYC).", "Together these used 2.8 vCPU-hours."]}}